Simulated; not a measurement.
{"material": "amorphous Si₇₃Al₂₇ oxide", "family": "silicate glasses and oxynitrides", "design": {"base": "Si", "second": "Al", "second_percent": 27, "third": null, "third_percent": 0, "fourth": null, "fourth_percent": 0, "nitrogen": 0}, "nominal_atomic_percent": {"Al": 9.42, "O": 65.1, "Si": 25.48}, "method": "The learned potential PET-MAD-S 1.6 cooled 6 melts of about 102 atoms (starting temperature 4300 to 4500 K) at 94 to 99 K/ps, with its pressure corrected to DFT's, to 45% of their starting temperature, and then to 300 K in a few ps. r²SCAN+rVV10 then relaxed each glass's atoms and volume at 0 K. Springs kept the hot anions from pairing. So fast a quench leaves more disorder than a real glass has, and the composition may really crystallise or unmix. VASP then calculated the cells in r²SCAN+rVV10 at one k-point, without spin. A cell counts as relaxed if no force is over 0.15 eV/Å. A learned potential proposes how the ions follow a strain or a field, and directions in which it slides are pinned. That can leave one cell's modulus a fifth too high. The moduli are Voigt's averages, an upper bound. Neighbours are counted within 1.32 times the cation's usual distance to its three nearest anions, and their means are over the cations. The mean bond length averages each kind of bond's median. The formation energy is from the elements' crystals and molecules, whose runs had their own cutoff and k-meshes, with no correction. The electrons' responses are plain r²SCAN's. The spectrum is of independent electrons on a finer mesh, with the empty bands raised by HSE06's shift. Tauc's line is fitted where α is 30,000 to 200,000 per cm, and no gap is given where it ends well below the cells' lowest transitions. The index is at 633 nm, from ε∞ in a finite field, with that spectrum's dispersion.", "check_against_measurements": {"summary": "Against measurements on dense films and bulk glasses of oxides and oxynitrides, this method's mean error, and its root-mean-square error in a change, were: density 1% low and 5% (45 cases); Young's modulus 18% low and 21% (29 cases); index 1% high and 3% (34 cases); dielectric constant κ 3% low and 37% (76 cases); Tauc gap 13% low and 23% (31 cases, and 1 with no value). Over amorphous materials of all sorts, they were 1% high and 2% for 50 bond lengths, and 1% high and 13% for 53 coordination numbers. No formation energy or thermal conductivity was compared.", "properties": {"density": {"bar": "met", "least_change_taken_as_resolved": "12%"}, "Young's modulus": {"bar": "missed, with an error in a change of 21% (23% among films), against a bar of 11% and 64% for predicting no change", "least_change_taken_as_resolved": "26%"}, "refractive index": {"bar": "missed, with an error in a change of 4.1% among films, against a bar of 3.5% and 19% for predicting no change", "least_change_taken_as_resolved": "7%"}, "dielectric constant κ": {"bar": "missed, with an error in a change of 37% (45% among films), against a bar of 15% and 90% for predicting no change", "least_change_taken_as_resolved": "45%"}, "Tauc gap": {"bar": "missed, with an error in a change of 23%, against a bar of 9% and 39% for predicting no change", "least_change_taken_as_resolved": "26%"}, "mean bond length": {"bar": "missed, with an error in a change of 2.7% among films, against a bar of 2% and 22% for predicting no change", "least_change_taken_as_resolved": "4%"}, "mean coordination number": {"bar": "missed, with an error in a change of 13% (15% among films), against a bar of 10% and 69% for predicting no change", "least_change_taken_as_resolved": "17%"}}}, "density_g_per_cm3": {"mean": 2.392, "standard_error": 0.027, "cells": 6}, "youngs_modulus_gpa": {"mean": 75.874, "standard_error": 2.872, "cells": 6}, "refractive_index": {"mean": 1.508, "standard_error": 0.004, "cells": 4}, "static_dielectric_constant": {"mean": 4.649, "standard_error": 0.101, "cells": 4}, "tauc_gap_ev": {"mean": 6.706, "standard_error": 0.056, "cells": 4}, "mean_coordination": {"mean": 4.023, "standard_error": 0.025, "cells": 6}, "mean_bond_length_angstrom": {"mean": 1.658, "standard_error": 0.006, "cells": 6}, "formation_energy_ev_per_atom": {"mean": -2.997, "standard_error": 0.007, "cells": 6}, "reuss_lower_bound_on_youngs_modulus_gpa": 68.347, "neighbours": {"Al": {"O": {"number": 4.086, "median_distance_angstrom": 1.758}}, "O": {"Al": {"number": 0.597, "median_distance_angstrom": 1.758}, "Si": {"number": 1.562, "median_distance_angstrom": 1.62}}, "Si": {"O": {"number": 4.0, "median_distance_angstrom": 1.62}}}, "spectrum": {"note": "Near and below the gap it includes the defect states that so fast a quench leaves.", "photon_energy_ev": [5.7, 6.2, 6.7, 7.2, 7.7, 8.2, 8.7, 9.2, 9.7], "epsilon_2": [0.0, 0.001, 0.012, 0.04, 0.13, 0.26, 0.424, 0.587, 0.806]}, "notes_on_the_results": {"remarks": ["HSE06's highest filled and lowest empty levels at Γ, which may be a defect's, lie 6.40, 6.45, 6.23, 6.17 eV apart in the cells. It puts the six levels on each side of the gap 1.16 eV further apart, on average, than r²SCAN does.", "Tauc's line is fitted to the cells' mean r²SCAN spectrum of independent electrons, raised by that much, where α is 30,000 to 200,000 cm⁻¹. α first reaches 10,000 cm⁻¹ at 7.25 eV and 100,000 cm⁻¹ at 8.65 eV.", "The cells' own indices are 1.520, 1.505, 1.501, 1.504, and those cells' mean density is 2.397 g/cm³."]}, "run_times": ["melt and quench on the learned potential PET-MAD-S 1.6 (with VASP's single points, to correct its pressure) (103 atoms): 8,175 s on 4 vCPUs (AMD EPYC).", "r²SCAN+rVV10 relaxation in VASP, 6 runs (98 to 103 atoms): 189 to 443 s each on 16 vCPUs (AMD EPYC, Intel Xeon).", "r²SCAN response to a field in VASP, 4 runs (98 to 103 atoms): 607 to 1,367 s each on 16 vCPUs (AMD EPYC, Intel Xeon).", "r²SCAN+rVV10 force constants in VASP, 4 runs (98 to 103 atoms): 367 to 532 s each on 16 vCPUs (AMD EPYC, Intel Xeon).", "r²SCAN+rVV10 elastic constants in VASP, 6 runs (98 to 103 atoms): 627 to 1,026 s each on 16 vCPUs (AMD EPYC, Intel Xeon).", "HSE06 levels in VASP, 4 runs (98 to 103 atoms): 103 to 139 s each on 16 vCPUs (AMD EPYC, Intel Xeon).", "r²SCAN optical spectrum in VASP, 4 runs (98 to 103 atoms): 355 to 432 s each on 16 vCPUs (Intel Xeon).", "melt and quench on the learned potential PET-MAD-S 1.6, 5 runs (98 to 103 atoms): 3,078 to 7,150 s each on 4 vCPUs (AMD EPYC, Intel Xeon).", "r²SCAN response to a field in VASP (again, by damped steps, as the Born charges had missed their sum rule), 3 runs (98 to 103 atoms): 985 to 2,773 s each on 16 vCPUs (AMD EPYC, Intel Xeon)."]}